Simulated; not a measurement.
{"formula": "Al2GeO4F2", "space_group": "Pnma", "property": "point defect", "of": {"defect": "Al vacancy"}, "method": {"name": "r²SCAN supercell at one k-point, searched from several starting structures in PBEsol, corrected for its size, and set against HSE06's band edges", "program": "VASP 6.6.1, with our DFT code for the band edges and the permittivity, and pydefect 0.10.1 for the correction", "known_error": "This sort of defect wasn't checked systematically, but donors' levels deeper than 0.1 eV were 0.4 eV from measured ones on average, and anion vacancies' 0.6 eV, and localised holes were up to 0.8 eV too deep; formation energies were 0.5 eV off for Schottky and Frenkel pairs, nearly all in halides, and a like calculation of neutral oxygen vacancies was 0.8 eV off."}, "notes": ["Charges from +3 to −3 were calculated, in a supercell of 72 atoms whose images lie 9.5 Å apart. There, at one mean-value k-point, away from Γ, VASP relaxed 68 defect structures with PBEsol, and then, with r²SCAN, the best at each charge that the defect held. A relaxation stops, often at its first step in the second functional, once it is predicted to gain under 4 meV more in the first or 8 meV in the second, and that gain is counted. One that runs out of steps may have up to 50 meV left. The size correction (after Kumagai and Oba) uses a static permittivity of 6.6 to 7.0 by axis.", "At a charge of −1 or above, the vacancy's holes can bond the anions around it in many ways. So further starting structures brought those anions together, or moved one towards the empty site. The most promising new structures, if any, were also relaxed in r²SCAN, and count where it finds them clearly lower. A still lower one isn't ruled out.", "The remaining notes are on the crystal's structure and ground state.", "The gap in r²SCAN is typically 20 to 30% too narrow, by our tests."], "caution": "Some of these results are doubtful; see the notes after them.", "structure": {"cell": {"a": 8.988, "b": 8.529, "c": 4.758}, "sites": [["Al", "8d", 0.131, 0.082, 0.093], ["Ge", "4c", 0.4399, 0.25, 0.9003], ["O", "4c", 0.0345, 0.25, 0.2786], ["O", "4c", 0.2462, 0.25, 0.9563], ["O", "8d", 0.0088, 0.5838, 0.2063], ["F", "8d", 0.249, 0.5534, 0.8959]], "relaxed_in": "r²SCAN", "starting_structure": "a measured one from the Crystallography Open Database"}, "values": {"host_band_gap_eV": 6.47, "stable_charges": null, "transition_levels": [{"charges": "-1/-2", "above_valence_band_eV": null, "below_conduction_band_eV": null}, {"charges": "-2/-3", "above_valence_band_eV": 3.93, "below_conduction_band_eV": 2.54, "kind": "hole localised at the defect"}], "formation_energy_with_fermi_level_at_valence_band_top_eV": {"+1": 7.53, "-1": null, "-2": 11.75, "-3": 15.69}, "formation_energy_with_fermi_level_in_mid_gap_eV": 5.29, "growth_for_these_energies": {"favours_the_defect": "most", "chemical_potentials_from_elements_at_0_K_eV": {"Al": -7.03}, "in_equilibrium_with": ["O₂ gas at 1000 K and 1 bar", "solid AlF₃ from the Materials Project", "solid GeO₂ from the Materials Project"]}, "opposite_growth": {"chemical_potentials_from_elements_at_0_K_eV": {"Al": -3.77}, "in_equilibrium_with": ["elemental Ge", "solid AlF₃ from the Materials Project", "solid Al₂O₃ from the Materials Project"], "adds_to_formation_energy_eV": 3.26}, "unpaired_electrons": {"-2": 1, "-3": 0}, "capture_of_a_carrier": {"charge_before": -2, "captures": "electron", "zero_phonon_line_eV": 2.53, "relaxation_energy_eV": 1.29, "mean_phonon_energy_meV": 74, "huang_rhys_factor": 17.3, "classical_barrier_to_nonradiative_capture_eV": 0.3, "emission_peak_if_radiative_eV": 1.25, "emission_width_at_300_K_eV": 0.77}}, "ground_state": {"method": "r²SCAN", "program": "our DFT code", "energy_above_hull_meV_per_atom": 0, "magnetic_order": "none"}, "notes_on_the_results": {"notes": ["Aligned by the mean electrostatic potential, HSE06's valence-band top lies 0.92 eV below r²SCAN's, and its conduction-band bottom 0.30 eV above r²SCAN's, whose gap is 5.25 eV with the supercell's settings. Unless it is said below, a deep level stays put while those edges move, so its depth changes by that edge's shift.", "At the level (−2/−3) the hole is localised on a single O (one with 1 Al and 1 Ge neighbours). Its energy is taken from the orbital that it empties, in the distorted cell with that orbital filled, since r²SCAN would spread it out, and moves with the valence-band top from r²SCAN to HSE06.", "At a charge of −3, its 2 nearest F (at first 1.82 Å away) move about 0.15 Å outwards, and its 4 nearest O (at first 1.87 to 1.90 Å away) move about 0.2 Å outwards. At a charge of +1, one O atom nearby moves 1.8 Å, into the empty site, and then has 2 O at 1.46 to 1.52 Å. At a charge of −2 the defect has the localised hole. 83% of its orbital is on one O. The O's bond to Ge, of 1.69 Å, lengthens by 0.11 Å, and its bond to Al, of 1.77 Å, lengthens by 0.16 Å.", "At a charge of −2 the defect can capture an electron from the conduction-band bottom, which frees 2.53 eV. The atoms then move, by 1.7 amu^½ Å in mass-weighted distance, and give 1.29 eV to phonons, so the emission peaks at 1.25 eV. Of that relaxation, 0.41 eV is the correction for the cell's size, mostly for the ions' polarisation beyond it. The motion and its forces are only those within the cell. By the forces that set off that motion, the phonons' mean energy is 74 meV, and so the Huang–Rhys factor is 17. That makes the band 0.73 eV wide at half its height in the cold, and 0.77 eV at 300 K. The two states' parabolas cross 0.30 eV up, which is the classical barrier to capture without light. Any error in HSE06's gap passes into these energies. Stiff modes rule the phonons' mean energy, so the Huang–Rhys factor is a lower bound. The electron is taken from its band's edge, though by this method it first traps itself in this crystal, by 0.31 eV, which would lower the zero-phonon line by as much. In our tests in GaN, this method's emission peaks were 0.15 to 0.9 eV too low.", "These further numbers aren't settled. States at a charge of +2, 0 and −1 aren't counted, since this method can't put a further, loosely held hole on the same footing as the trapped first one. If they are counted, then by r²SCAN's own states, at +3, +2, +1, 0, −1, −2 and −3, without the trapped one, (+2/+1) lies 0.69 eV above the valence-band top, (+1/0) lies 0.85 eV above the valence-band top, (0/−1) lies 1.50 eV above the valence-band top and (−1/−2) lies 2.53 eV above the valence-band top.", "By this method a hole also traps itself in the perfect crystal, by 0.92 eV, so no more than the rest of its depth binds it to the defect. Whether a charge more positive than −1 is stable isn't known, since that turns on an energy that this method can't give.", "These numbers aren't settled, and are only for information. The charges that came out stable are +1, −2 and −3. With the Fermi level at the valence-band top, the formation energy came out at 11.50 eV or less at a charge of −1. A bound isn't a run's energy, but that of the next charge with a weakly bound carrier added. Counted from the valence-band top, the runs put the level (+1/−2) at 1.41 eV.", "F₂ and O₂ are taken as no richer than at 1000 K and 1 bar, and all else is at 0 K. With the Fermi level less than 1.24 eV below the conduction-band bottom its energy is below zero, so it would form until it had pushed the Fermi level back.", "The size correction reaches 3.7 eV, so the energy at a charge of −3 is less sure. Only the nearest neighbours are listed, so longer bonds may be left out. HSE06 often makes so wide a gap too narrow, by a few tenths of an eV or, in the widest, by over 2 eV, so levels may lie further from one edge or both than is given, and one just inside the true gap may be missed. The edges' error also passes into the formation energies of charged states, and of those with a shallow or localised carrier."]}, "run_times": {"this_property": ["Our DFT code, r²SCAN single point (36 atoms, 24 k-points): 13 s on 4 vCPUs (AMD EPYC).", "Our DFT code, HSE06 single point (36 atoms, 16 k-points): 64 s on 16 vCPUs (AMD EPYC).", "Our DFT code, r²SCAN single point with band energies (36 atoms, 54 k-points, bands at 4 k-points): 11 s on 16 vCPUs (AMD EPYC).", "Our DFT code, r²SCAN DFPT Γ-point phonons, permittivity and Born charges with their ground state (36 atoms, 24 k-points, further k-points of its own for the field's response): 81 s on 16 vCPUs (AMD EPYC).", "pydefect, finite-size charge corrections, 79 runs: 2 to 3 s each on 4 vCPUs, summing to 2.8 min.", "Its runs, timed or not, include those on the perfect crystal, and any on an element, but not those behind its hull of competing phases."]}}